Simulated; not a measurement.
{"formula": "TlBiS2", "space_group": "R-3m", "property": "relaxed structure and ground state", "method": {"name": "LAK", "program": "VASP 6.6.1", "in_general": "The crystal is relaxed with density functional theory in VASP, a plane-wave PAW code, using LAK, a meta-GGA functional, with spin. DFT starts from a learned potential's guess (PET-MAD or PET-OMat) where that lies near the starting structure, and from the starting structure too where the guess goes far. A few collinear magnetic orders are tried wherever a moment survives, and the relaxation keeps the starting symmetry unless such an order lowers it. All this is at 0 K, for perfectly ordered crystals, without zero-point energy, spin–orbit coupling, a Hubbard U or long-range dispersion forces. VASP gives the energies, forces and stresses, and our own optimiser moves the atoms and the cell, with the stress corrected for the finite cutoff.", "caveats": ["Spin–orbit coupling, which is left out, may narrow or close this gap. In our tests on 266 insulators with bismuth, pooled over methods from PBE and r²SCAN to hybrids and G₀W₀, it took 0.45 eV off the gap in the median, and up to 1.7."]}, "structure": {"cell": {"a": 4.21, "c": 22.797}, "sites": [["Tl", "3a", 0, 0, 0], ["Bi", "3b", 0, 0, 0.5], ["S", "6c", 0, 0, 0.2353]], "relaxed_in": "LAK", "starting_structure": "a measured one from the Crystallography Open Database", "before_relaxation": {"space_group": "R-3m", "cell": {"a": 4.104, "c": 21.872}, "sites": [["Tl", "3a", 0, 0, 0], ["Bi", "3b", 0, 0, 0.5], ["S", "6c", 0, 0, 0.2376]]}}, "values": {"volume_Å3_per_atom": 29.16, "density_g_per_cm3": 6.8, "formation_energy_eV_per_atom": -0.512, "band_gap_eV": 1.2, "least_direct_gap_eV": 1.2, "magnetic_order": "none"}, "measured": ["Measured at 295 K: a = 4.104 Å and c = 21.872 Å (Teske and Bensch, Acta Crystallographica E, 2006; COD 2209681). The relaxed volume is 9.7% larger. In the measured cell, the relaxed fractional coordinates put every atom within 0.05 Å of its measured place."], "notes_on_the_results": {"notes": ["Relaxed TlBiS₂: space group R-3m, 4 atoms in the primitive cell, 29.16 Å³ per atom, 6.80 g/cm³", "Neighbours: Tl has 6 S at 3.30 Å [TlS₆ octahedron, angles 79 to 101°]. Bi has 6 S at 2.89 Å [BiS₆ octahedron, angles 87 to 93°]. S has 3 Bi at 2.89 Å and 3 Tl at 3.30 Å.", "Formation energy: −0.512 eV per atom, from hcp Tl (space group P6_3/mmc), rhombohedral Bi (space group R-3m) and orthorhombic S₈ (space group Fddd).", "Magnetism: no moments survive from a start with parallel spins.", "Band gap (LAK): 1.20 eV, direct, at Γ. Spin–orbit coupling, which is left out, may narrow or close this gap. In our tests on 266 insulators with bismuth, pooled over methods from PBE and r²SCAN to hybrids and G₀W₀, it took 0.45 eV off the gap in the median, and up to 1.7."]}, "run_times": {"this_calculation": ["VASP, LAK single point (4 atoms, 49 k-points, spin-polarised, light settings): 47 s on 4 vCPUs (AMD EPYC).", "The learned potential PET-OMat, finite-difference Hessian to precondition DFT's relaxation, 2 runs (4 atoms): 8 to 9 s each on 4 vCPUs (Intel Xeon).", "VASP, LAK relaxation, 2 runs (4 atoms): 2.5 min (49 k-points, 4 steps) and 3.2 min (196 k-points, 3 steps) on 4 vCPUs (AMD EPYC).", "VASP, LAK single point with band energies (4 atoms, 100 k-points, bands at 76 k-points): 1.9 min on 4 vCPUs (Intel Xeon).", "Together these used 35 vCPU-minutes."]}}